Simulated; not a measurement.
{"step": "Al(CH3)2Cl2* + RuCl(CO)3* → Ru(CH3)Cl(CO)3* + Al(CH3)Cl2*", "face": "RuAl(100)", "about": "Part of a network of reactions for the thermal atomic layer deposition of RuAl on itself. The slab was cut from the crystal at rev-vdW-DF2's lattice (a = 2.993 Å), and is 8.8 Å thick, with its lowest 57% of atoms held and Al outermost. In rev-vdW-DF2 it had the lowest surface energy of 8 endings of 5 low-index faces that aren't polar, each in its smallest cell, at chemical potentials midway between those of the film's equilibria with its two neighbouring solids. In rev-vdW-DF2's tests of this slab with Cl, CO and an adatom, a finer k-mesh than the energies' moved an energy of adsorption by up to 0.02 eV (0.9%), a wider cell (where the site was the same) by 0.02 eV (0.9%), and more held layers by 0.02 eV (1.2%), where the percentages are of those energies' mean size.", "method": "Plane-wave PAW DFT in our DFT code. rev-vdW-DF2 made the structures and vibrations, from starts that learned potentials proposed, and r²SCAN+rVV10, optB88-vdW and RPBE are single points on those structures. optB88-vdW is close kin to rev-vdW-DF2, so their agreement shows little, and RPBE has no dispersion, so it binds large fragments too weakly. A star marks what is adsorbed. Each fragment is alone in its cell on a clean face, where a film that grows is crowded and rough. Energies are electronic, with no zero-point energy unless they say so. The slab is Al72Ru54, with its lowest 72 atoms held, in a cell of 1.61 nm² by 27.5 Å, with a dipole correction. Its k-mesh is 2×2 shifted for structures and 3×3 for energies, which are extrapolated from a Gaussian smearing of 0.2 eV. Each energy had a search for lower electronic states. rev-vdW-DF2's also tested for a magnet, and the other methods have spin only where it found one. Wavenumbers are with the slab held still, so by the reduced mass the stretch of a bond to one of its atoms is too low, by up to about half where that atom is much the lighter. Reactants and products are each at their lowest found, and apart, from runs that aren't among those timed here. Atoms count as bonded within 1.22 times the sum of their covalent radii plus 0.1 Å, and hollows of different stacking aren't told apart.", "search": "The learned potential PET-MAD began 36 scans and 80 guesses with the bonds half made, and refined the lowest, which it also tried at 24 other places. Another learned potential climbed from 32 copies of the lowest tops. DFT tried 2 of the lowest paths, and a lower one may exist. Moves between sites and conformers are taken to be faster than the step. One calculator jumped between all these structures, which is the likely cause of any warning on its trajectory's energy.", "known_errors": ["Against 15 barriers of small molecules on Ru, Rh, Ir and NiAl, derived from measurements (three are those of functionals that match molecular beams, one of them RPBE), the mean absolute error was 0.41 eV (46% of the mean size) in rev-vdW-DF2, 0.50 (55%) in r²SCAN+rVV10, 0.35 (39%) in optB88-vdW and 0.16 (18%) in RPBE. On average rev-vdW-DF2 put the 7 from the gas 0.56 eV (77%) too low, the 5 splittings on the surface 0.29 eV (31%) too low and the 3 recombinations 0.28 eV (22%) too high. In rev-vdW-DF2, 29 differences between them of over 0.2 eV (0.87 on average) were 58% off, and 86% had the right sign. So rev-vdW-DF2 missed our pass mark (0.2 eV and 25%, with differences under 50% off and 85% right in sign). RPBE met it. Trends between faces are barely tested. No measured case had a halogen, a precursor or a large ligand, or was on Mo or a silicide.", "In all 26 whole reactions that were checked against tabulated enthalpies (of metal halides, carbonyls and RuO₄), all four methods put the way from the gaseous precursor to the film too far uphill, by a mean 1.6 to 1.9 eV a molecule (47% to 57% of the mean size). Their spread doesn't show this error, and how it's shared among the steps is unknown.", "A random 162 steps were searched again on PET-MAD alone, about three times as hard and from another seed. In rev-vdW-DF2 its top was over 0.1 eV lower (about 14% of a typical barrier) in 24, and that much higher in 11. Only 10 of the lower ones were converged saddles that lead to the products, and those were at most 0.5 eV lower.", "As a test of the program alone, VASP made r²SCAN+rVV10 single points on the same structures for 1099 steps of smaller fragments without spin. Its barriers differed from our DFT code's by a mean 0.004 eV (0.6% of their mean size), and by at most 0.03."], "outcome": "The top is a saddle that was converged on DFT's forces, with a negative curvature along its mode. DFT relaxations from its two sides gave the structures before and after it. Those could stop at 0.05 eV/Å, so either may be a shelf and no true minimum.", "top_above_the_reactants_eV": {"rev-vdW-DF2": 2.0, "r²SCAN+rVV10": 2.15, "optB88-vdW": 1.81, "RPBE": 1.89, "range": "0.34 eV, 17% of their mean size (0.34 eV without RPBE)"}, "reaction_energy_eV": {"rev-vdW-DF2": 0.75, "r²SCAN+rVV10": 0.87, "optB88-vdW": 0.56, "RPBE": 0.31, "range": "0.56 eV, 90% of their mean size (0.31 eV without RPBE)", "signs": "agree"}, "rates": {"about": "By transition-state theory, at kT/h over the highest in free energy of the top and the two sides, with no tunnelling, diffusion or count of equivalent paths. Where two fragments meet, a constant is per site, and is to be multiplied by both coverages. The adsorbate's atoms vibrate harmonically on a rigid slab, with imaginary modes and those under 50 cm⁻¹ raised to that, which understates the entropy of what is loosely bound.", "°C": [200, 300, 400], "forward": {"rev-vdW-DF2_zero_point_change_to_the_top_eV": -0.02, "rev-vdW-DF2_prefactor_over_the_top_at_300_°C_per_s": "4.1e+13", "log10_rate_constant_per_s": {"rev-vdW-DF2": [-7.5, -3.8, -1.1], "r²SCAN+rVV10": [-9.2, -5.1, -2.3], "optB88-vdW": [-5.5, -2.1, 0.3], "RPBE": [-6.3, -2.8, -0.3], "range": [3.7, 3.0, 2.6], "range_without_RPBE": [3.7, 3.0, 2.6]}}, "backward": {"rev-vdW-DF2_zero_point_change_to_the_top_eV": -0.04, "rev-vdW-DF2_prefactor_over_the_top_at_300_°C_per_s": "2.0e+12", "log10_rate_constant_per_s": {"rev-vdW-DF2": [-0.6, 1.7, 3.3], "r²SCAN+rVV10": [-0.9, 1.4, 3.1], "optB88-vdW": [-0.5, 1.8, 3.4], "RPBE": [-4.1, -1.2, 0.8], "range": [3.6, 3.0, 2.6], "range_without_RPBE": [0.4, 0.4, 0.3]}}}, "in_rev-vdW-DF2": {"apart": {"Al(CH3)2Cl2*": "Al to 4 Al and 1 Ru; C to 1 Al (×2); Cl to 1 Al (×2)", "RuCl(CO)3*": "Ru to 3 Al and 1 Ru; C to 4 Al and 1 Ru; O to 2 Al; Cl to 1 Al", "Al(CH3)Cl2*": "Al to 4 Al and 1 Ru; Cl to 1 Al (×2)", "Ru(CH3)Cl(CO)3*": "Ru to 1 Al; O to 1 Al (×2); Cl to 1 Al"}, "along_the_path": {"before": {"eV_against_the_top_on_the_structures_mesh": -1.44, "parting_Al1–C6_Å": 2.12, "forming_C6–Ru12_Å": 4.03, "bonded": "Al to 4 Al and 1 Ru; C to 1 Al (×2); Cl to 1 Al (×3); Ru to 1 Al; O to 1 Al (×2)"}, "top": {"eV_against_the_top_on_the_structures_mesh": 0.0, "parting_Al1–C6_Å": 3.11, "forming_C6–Ru12_Å": 2.6, "bonded": "Al to 4 Al and 1 Ru; C to 1 Al; Cl to 1 Al (×3); Ru to 1 Al; O to 1 Al (×2)"}, "after": {"eV_against_the_top_on_the_structures_mesh": -1.0, "parting_Al1–C6_Å": 4.16, "forming_C6–Ru12_Å": 2.17, "bonded": "Al to 4 Al and 1 Ru; Cl to 1 Al (×3); Ru to 1 Al; O to 1 Al (×2)"}}, "at_the_top": {"bonds_to_the_slab_Å": {"Al1–Ru(s)": [2.56], "Al1–Al(s)": [2.74, 2.85, 2.86, 2.93], "C6–Al(s)": [2.26], "Cl10–Al(s)": [2.42], "Cl11–Al(s)": [2.33], "Ru12–Al(s)": [2.86], "O14–Al(s)": [2.1], "O16–Al(s)": [2.08], "Cl19–Al(s)": [2.39]}, "own_bonds_Å": {"Al1–C2": 1.99, "Al1–Cl10": 2.33, "Al1–Cl11": 2.43, "Ru12–C13": 1.88, "C13–O14": 1.19, "Ru12–C15": 1.87, "C15–O16": 1.19, "Ru12–C17": 1.94, "C17–O18": 1.15, "Ru12–Cl19": 2.54}, "bader_charge_e": -2.29, "bader_charges_e": {"Al1": 2.06, "C2": -0.71, "C6": -0.56, "Cl10": -0.88, "Cl11": -0.88, "Ru12": 0.58, "C13": 0.71, "O14": -1.29, "C15": 0.72, "O16": -1.29, "C17": 0.93, "O18": -1.11, "Cl19": -0.69}, "work_function_eV": {"clean": 3.39, "with_it": 4.21}, "d_band_centre_of_the_bonded_atoms_when_clean_eV": -1.23, "largest_move_of_a_slab_atom_Å": 0.52, "wavenumbers_cm-1": "356i 45 50 62 71 73 81 90 101 105 121 124 133 152 163 164 164 167 170 180 190 198 242 258 264 284 315 323 325 404 408 423 453 482 493 502 526 592 614 649 683 747 837 1180 1229 1368 1397 1399 1697 1753 2010 2746 2921 2977 3041 3085 3157", "structure_Å": "Al1 0.00 0.00 1.83; C2 1.44 0.27 3.17; H3 2.19 -0.54 3.08; H4 1.97 1.23 3.17; H5 0.98 0.15 4.17; C6 0.13 3.05 2.43; H7 1.17 3.04 2.02; H8 -0.50 3.93 2.33; H9 -0.05 2.45 3.32; Cl10 -2.17 0.35 2.61; Cl11 -0.15 -2.35 2.44; Ru12 2.14 4.61 2.97; C13 3.40 3.28 2.53; O14 4.20 2.49 2.12; C15 0.86 5.88 2.50; O16 0.03 6.64 2.09; C17 2.05 4.55 4.91; O18 1.96 4.47 6.05; Cl19 3.95 6.34 2.53; Ru(s) -0.08 0.18 -0.72; Al(s) -2.34 0.21 0.20; Al(s) 2.20 0.22 0.03; Al(s) -0.08 -2.14 0.12; Al(s) -0.08 2.47 0.25; Al(s) 2.08 4.47 0.11; Al(s) 4.18 2.33 0.03; Al(s) -0.07 6.57 0.01; Al(s) 4.13 6.52 0.16"}}, "notes": ["Whatever has over nine atoms other than H is in a wider cell than the rest. Each energy is taken against its own cell's clean slab."], "run_times": ["a search for a fragment's poses with the learned potential PET-MAD (137 atoms): 647 s on 16 vCPUs (AMD EPYC).", "a search for a step's saddles with the learned potential PET-MAD (145 atoms): 6,207 s on 16 vCPUs (AMD EPYC).", "rev-vdW-DF2 search for a saddle and its ends in our DFT code, with the learned potential PET-MAD choosing the steps, 2 runs (145 atoms): 1,104 to 1,513 s each on 16 vCPUs (AMD EPYC).", "rev-vdW-DF2 relaxation of a slab in our DFT code (126 atoms): 84 s on 16 vCPUs (AMD EPYC).", "rev-vdW-DF2 single point on a slab in our DFT code, with a search for lower electronic states, 3 runs (126 to 145 atoms): 52 to 596 s each on 16 vCPUs (AMD EPYC, Intel Xeon).", "r²SCAN+rVV10 single point on a slab in our DFT code, with a search for lower electronic states, 2 runs (126 to 145 atoms): 251 to 325 s each on 16 vCPUs (AMD EPYC).", "optB88-vdW single point on a slab in our DFT code, with a search for lower electronic states, 2 runs (126 to 145 atoms): 91 to 121 s each on 16 vCPUs (AMD EPYC).", "RPBE single point on a slab in our DFT code, with a search for lower electronic states, 2 runs (126 to 145 atoms): 63 to 79 s each on 16 vCPUs (AMD EPYC).", "searches for saddles and their ends with a learned potential, and not DFT (145 atoms): 38 s on one shared H100.", "rev-vdW-DF2 force constants of an adsorbate by finite differences in our DFT code, 4 runs (145 atoms): 733 to 943 s each on 16 vCPUs (AMD EPYC)."]}